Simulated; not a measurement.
{"formula": "Ca2RhAs2", "space_group": "C2/m", "property": "plasma frequency and Fermi velocity", "method": {"name": "r²SCAN", "program": "The DFT code and BoltzTraP2 26.3.1", "known_error": "In our tests on 28 metals, its plasma frequencies missed the measured ones by 13% in the median and were mostly too high, most of all in the magnets Fe and FeSn, at 1.7 and 2.6 times the measured."}, "notes": ["BoltzTraP2 interpolated the bands from 850 irreducible k-points. The sums over the Fermi surface are at 300 K, without spin–orbit coupling. The plasma frequency is Drude's, unscreened. All electrons are taken to have one mean free path λ, which isn't calculated. Correlations that make electrons heavier are left out."], "structure": {"cell": {"a": 10.975, "b": 4.226, "c": 10.753, "beta": 120.28}, "sites": [["Ca", "4i", 0.0088, 0, 0.1679], ["Ca", "4i", 0.1676, 0, 0.6033], ["Rh", "4i", 0.2799, 0, 0.1102], ["As", "4i", 0.3419, 0, 0.9217], ["As", "4i", 0.4722, 0, 0.6407]], "relaxed_in": "r²SCAN", "starting_structure": "a calculated one from the Alexandria database"}, "values": {"plasma_frequency_eV": 2.27, "rms_fermi_velocity_1e5_m_per_s": 3.36, "resistivity_times_mean_free_path_1e-16_ohm_m2": 35.4, "lowest_plasma_frequency_eV": 1.44, "highest_plasma_frequency_eV": 2.72, "resistivity_times_mean_free_path_along_best_axis_1e-16_ohm_m2": 26.0, "resistivity_times_mean_free_path_along_worst_axis_1e-16_ohm_m2": 70.3}, "ground_state": {"method": "r²SCAN", "program": "dft", "energy_above_hull_meV_per_atom": 85, "magnetic_order": "none"}, "notes_on_the_results": {"notes": ["The plasma frequency is 2.72 eV at 15° from c, 2.44 along b and 1.44 at 15° from the normal to the bc plane, with a root mean square of 2.27. On their own k-mesh, these sums have 0.37 states per eV and atom at the Fermi level.", "The resistivity times λ is 26.0 × 10⁻¹⁶ Ω m² at 12° from c, 31.2 along b and 70.3 at 12° from the normal to the bc plane, with a harmonic mean of 35.4."]}, "run_times": {"this_property": ["r²SCAN single point with band energies, 5 runs (10 atoms, 225 k-points): from 16 s (bands at 124 k-points) to 23 s (bands at 320 k-points) on 16 vCPUs (AMD EPYC), summing to 1.7 min.", "BoltzTraP2, band interpolation and Boltzmann transport, 3 runs (10 atoms, 6 bands): from 3 s (124 irreducible k-points) to 5 s (850 irreducible k-points) on 4 vCPUs (AMD EPYC), summing to 11 s.", "Together these used 28 vCPU-minutes."]}}